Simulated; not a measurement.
{"formula": "LaGaF6", "space_group": "Fm-3m", "property": "Seebeck coefficient against doping and temperature", "of": {"carriers": "electrons"}, "method": {"name": "Boltzmann equation at a constant relaxation time, on HSE06's bands with spin–orbit coupling, as our own script fitted them to its levels and r²SCAN's", "program": "The DFT code and BoltzTraP2 26.3.1", "known_error": "In our only tests with gaps over 1 eV in r²SCAN, on three oxides and TiCoSb, whose gaps reach 2.2 eV, it fell short of all 14 measured coefficients, typically by a third."}, "notes": ["BoltzTraP2 interpolated the bands from 30 k-points that symmetry leaves distinct, and misses further points near the edges by about 1 meV.", "Each mass is that of one parabolic band with as many electrons and the same conductivity or Seebeck coefficient.", "While one sign of carrier conducts, the coefficient depends on how the relaxation time changes with energy, and not on its length. The second set of values has scattering in proportion to the density of states, which in doped crystals missed measurements by more, nearly always falling short, and sometimes had the wrong sign.", "The highest power factor is sought among the dopings of 10¹⁷ to 10²¹ per cm³ that give the coefficient the carriers' own sign, and leave the Fermi level within 0.5 eV of the gap.", "Doping only moves the Fermi level in the static crystal's bands, which is crude at 10²¹ per cm³. Phonon drag and polarons are left out, and whether the crystal can be so doped or so heated isn't calculated.", "The remaining notes are on the crystal's structure and ground state.", "The gap of a halide in r²SCAN is typically 25 to 35% too narrow, by our tests."], "caution": "Some of these results are doubtful; see the notes after them.", "values": {"net_doping_per_cm3": [1e+18, 1e+19, 1e+20, 1e+21], "seebeck_coefficient_microvolt_per_K": {"300 K": [-442, -248, -88, null], "600 K": [-530, -334, -151, null], "900 K": [-581, -384, -194, null]}, "seebeck_coefficient_with_scattering_by_density_of_states_microvolt_per_K": {"300 K": [-396, -207, -63, null], "600 K": [-486, -291, -117, null], "900 K": [-538, -341, -156, null]}, "conductivity_over_relaxation_time_1e18_per_ohm_m_s": {"300 K": [0.042, 0.42, 4.2, null], "600 K": [0.042, 0.42, 4.2, null], "900 K": [0.042, 0.42, 4.2, null]}, "fermi_level_above_the_conduction_band_bottom_eV": {"300 K": [-0.07, 0.0, 0.11, null], "600 K": [-0.19, -0.07, 0.1, null], "900 K": [-0.33, -0.15, 0.06, null]}, "conductivity_mass_in_electron_masses": {"300 K": [0.67, 0.67, 0.66, null], "600 K": [0.66, 0.66, 0.66, null], "900 K": [0.67, 0.67, 0.67, null]}, "seebeck_mass_in_electron_masses": {"300 K": [0.67, 0.67, 0.66, null], "600 K": [0.66, 0.66, 0.66, null], "900 K": [0.66, 0.66, 0.66, null]}, "highest_power_factor_over_relaxation_time_1e10_W_per_m_K2_s": {"300 K": 3.5, "600 K": 9.7, "900 K": 17}, "doping_at_that_power_factor_per_cm3": {"300 K": 5e+19, "600 K": 1e+20, "900 K": 2e+20}, "seebeck_coefficient_at_that_power_factor_microvolt_per_K": {"300 K": -130, "600 K": -132, "900 K": -138}, "gap_of_these_bands_eV": 8.95}, "structure": {"cell": {"a": 8.439}, "sites": [["La", "4a", 0, 0, 0], ["Ga", "4b", 0.5, 0.5, 0.5], ["F", "24e", 0.2761, 0, 0]], "relaxed_in": "r²SCAN", "starting_structure": "a calculated one from the Alexandria database"}, "ground_state": {"method": "r²SCAN", "program": "dft", "energy_above_hull_meV_per_atom": 82, "magnetic_order": "none"}, "notes_on_the_results": {"notes": ["The bands are r²SCAN's, corrected by a fit to HSE06's own levels at 46 k-points. Near the edges the fit misses a point that is left out of it by about 8 meV, on average.", "The bands have a gap of 8.95 eV, against a gap of 7.34 eV in r²SCAN with spin–orbit coupling. HSE06 places f bands only roughly, so these results would be unreliable if the narrow f bands of La lay near a band edge, which this calculation doesn't tell.", "Within 0.3 eV of their bottom, the conduction bands have minima at Γ (one valley).", "A null Seebeck coefficient at one doping is where the Fermi level would lie over 0.5 eV beyond the gap, which wasn't calculated."]}, "run_times": {"this_property": ["r²SCAN+SOC single point with band energies, 3 runs (8 atoms, 4×4×4 k-mesh): from 11 s (bands at 8 k-points) to 18 s (bands at 10 k-points) on 4 vCPUs (Intel Xeon), summing to 45 s.", "r²SCAN+SOC single point with band energies (8 atoms, 4×4×4 k-mesh, bands at 37 k-points): 5 s on 16 vCPUs (AMD EPYC).", "Gaussian-process model of a hybrid's correction to the bands, 4 runs: 1 to 2 s each on 4 vCPUs (AMD EPYC), summing to 7 s.", "HSE06+SOC single point with band energies, 3 runs (8 atoms, 4×4×4 k-mesh, light settings): from 26 s (bands at 10 k-points) to 2.1 min (bands at 18 k-points) on 16 vCPUs, summing to 4.0 min.", "BoltzTraP2, band interpolation and Boltzmann transport (8 atoms, 13 bands, 30 irreducible k-points): 6 s on 4 vCPUs (AMD EPYC).", "BoltzTraP2, band interpolation and search for valleys (8 atoms, 13 bands, 30 irreducible k-points): 2 s on 4 vCPUs (AMD EPYC).", "Together these used 69 vCPU-minutes."]}}